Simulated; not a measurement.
{"formula": "Mn2B", "space_group": "I4/mcm", "property": "relaxed structure and ground state", "method": {"name": "r²SCAN", "program": "dft", "in_general": "The crystal is relaxed with density functional theory in a plane-wave PAW code, using r²SCAN, a meta-GGA functional, with spin. DFT starts from a learned potential's guess (PET-MAD or PET-OMat) where that lies near the starting structure, and from the starting structure too where the guess goes far. A few collinear magnetic orders are tried wherever a moment survives, and the relaxation keeps the starting symmetry unless such an order lowers it. All this is at 0 K, for perfectly ordered crystals, without zero-point energy, spin–orbit coupling, a Hubbard U or long-range dispersion forces.", "caveats": ["In our tests r²SCAN made most magnetic metals' net moments too large, a few by over half. A weak moment can be several times too large, and even a large one may not be real."]}, "notes": ["In our tests r²SCAN made most magnetic metals' net moments too large, a few by over half. A weak moment can be several times too large, and even a large one may not be real."], "structure": {"cell": {"a": 5.097, "c": 4.229}, "sites": [["Mn", "8h", 0.1625, 0.6625, 0], ["B", "4a", 0, 0, 0.25]], "relaxed_in": "r²SCAN", "starting_structure": "a measured one from the Crystallography Open Database", "before_relaxation": {"space_group": "I4/mcm", "cell": {"a": 5.148, "c": 4.208}, "sites": [["Mn", "8h", 0.163, 0.663, 0], ["B", "4a", 0, 0, 0.25]]}}, "values": {"volume_Å3_per_atom": 9.16, "density_g_per_cm3": 7.3, "formation_energy_eV_per_atom": -0.273, "cohesive_energy_eV_per_atom": 4.49, "band_gap_eV": 0.0, "magnetic_order": "ferrimagnetic", "net_spin_moment_μB_per_formula_unit": 0.07, "largest_atomic_spin_moment_μB": 2.62}, "measured": ["Measured at an unlisted temperature: a = 5.148 Å and c = 4.208 Å (Acta Chemica Scandinavica, 1950; COD 1511237). The relaxed volume is 1.5% smaller. In the measured cell, the relaxed fractional coordinates put every atom within 0.01 Å of its measured place."], "notes_on_the_results": {"notes": ["Relaxed Mn₂B: space group I4/mcm, 6 atoms in the primitive cell, 9.16 Å³ per atom, 7.30 g/cm³", "Neighbours: Mn has 4 B at 2.18 Å and 11 Mn at 2.34 to 2.70 Å. B has 2 B at 2.11 Å and 8 Mn at 2.18 Å.", "Formation energy: −0.273 eV per atom, from antiferromagnetic δ-Mn (space group Im-3m, lower in r²SCAN than its usual form) and α-rhombohedral B (space group R-3m).", "Cohesive energy: 4.49 eV per atom, from free atoms. The elements' own are Mn 3.23, B 6.19.", "Magnetism: ferrimagnetic, with a net moment of 0.07 μB per formula unit (μ₀M = 0.028 T). Spins are opposed in all of the Mn–Mn pairs at 2.34 Å and in all at 2.46 Å. The moments within atomic spheres, whose radii are about 0.4 of each atom's shortest bond and so grow with it, are Mn 2.52, 0.12 and −2.62 μB.", "This is the lowest state found from 17 collinear starts. On the structure relaxed from parallel spins, rougher runs with fewer k-points give the states these energies in meV per magnetic atom, by the share of Mn–Mn pairs that are opposed: half at 2.40 Å, half at 2.43 Å and half at 2.69 Å, −251; all at 2.40 Å, all at 2.43 Å and half at 2.69 Å (2.1 μB on Mn), −212; all at 2.40 Å, half at 2.43 Å and half at 2.69 Å (2.0 μB on Mn), −91; all at 2.40 Å, none at 2.43 Å and half at 2.69 Å (1.9 μB on Mn), −91; parallel (1.9 μB on Mn), 0. The order that ends lowest has all at 2.40 Å and all at 2.43 Å opposed. With each relaxed and with the full k-points, this state lies 277 meV per magnetic atom below parallel spins. The list leaves out further states, from −2.8 up. The atoms that count as magnetic here are half of the Mn.", "This order strains the crystal by up to 1.0% and shifts atoms by up to 0.01 Å, which is averaged out in the structure above.", "Band gap (r²SCAN): none, so it is a metal. The density of states at the Fermi level, averaged over about 0.1 eV, is 0.30 per eV per atom. Its spin polarisation is 39%, in favour of the minority spin."], "on_the_method": {"caveats": ["Its ground state is ferrimagnetic by opposed spins, unequal in size or number, on sites that are all alike in the starting structure."]}}, "run_times": {"this_calculation": ["r²SCAN single point, 24 runs: from 3 s (6 atoms, 9×9×9 k-mesh, light settings) to 34 s (6 atoms, 12×12×12 k-mesh, spin-polarised) on 4 vCPUs (AMD EPYC), summing to 3.7 min.", "r²SCAN single point (12 atoms, 384 k-points, spin-polarised, light settings): 6 s on 16 vCPUs (AMD EPYC).", "r²SCAN relaxation (6 atoms, 9×9×9 k-mesh, spin-polarised, 10 steps): 15 s on 4 vCPUs (AMD EPYC).", "r²SCAN relaxation, 4 runs (6 atoms, spin-polarised): from 6 s (9×9×9 k-mesh, 8 steps) to 12 s (9×9×9 k-mesh, 7 steps) on 16 vCPUs, summing to 32 s.", "r²SCAN single point with band energies (6 atoms, 12×12×12 k-mesh, bands at 621 k-points, spin-polarised): 18 s on 16 vCPUs (AMD EPYC).", "Together these used 31 vCPU-minutes."]}}